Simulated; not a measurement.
{"formula": "HfTiNb3", "space_group": "Cmcm", "property": "electric field gradients and quadrupole couplings", "method": {"name": "r²SCAN", "program": "dft", "known_error": "In our tests on 74 crystals, none a known magnet or with a U, 83 quadrupole couplings lay typically 10% from the measured ones, but small ones can be far off, and in four salts with nearly degenerate d orbitals Fe's Mössbauer splittings were mostly 1.6 to 3 times too large."}, "notes": ["The gradients are for atoms at rest. Vzz is the tensor's principal value of largest size. A coupling is the size of eQVzz/h, for the isotope's tabulated quadrupole moment Q (Stone, IAEA, INDC(NDS)-0833, 2021). A site's number counts its element's sites in the structure's order.", "Spin–orbit coupling is left out, which can move the gradients at and beside Hf. In our tests it moved some heavy elements' by next to nothing, and Bi's in Bi₂Se₃ by over half.", "The gradients are those of the magnetic state, whose order, uneven filling of the orbitals or slight distortion can give a site a gradient or an asymmetry that the structure's symmetry forbids. Where it makes a site's atoms differ, the largest is given. An NQR line leaves out the hyperfine field of that order, which would split it.", "The remaining notes are on the crystal's structure and ground state.", "r²SCAN can give a metal moments that are too large, or that the real one lacks, and can choose the wrong order."], "caution": "Some of these results are doubtful; see the notes after them.", "structure": {"cell": {"a": 4.706, "b": 16.507, "c": 4.798}, "sites": [["Hf", "4c", 0, 0.0532, 0.25], ["Ti", "4c", 0, 0.2486, 0.25], ["Nb", "4c", 0, 0.443, 0.25], ["Nb", "4c", 0, 0.6559, 0.25], ["Nb", "4c", 0, 0.8489, 0.25]], "relaxed_in": "r²SCAN", "starting_structure": "a calculated one from the Alexandria database"}, "values": {"sites": {"Hf": {"Vzz_1e21_V_per_m2": 2.85, "asymmetry": 0.34, "isotope": "177Hf", "quadrupole_coupling_size_MHz": 233, "highest_NQR_line_MHz": 49.2}, "Ti": {"Vzz_1e21_V_per_m2": 0.44, "asymmetry": 0.05, "isotope": "49Ti", "quadrupole_coupling_size_MHz": 2.61, "highest_NQR_line_MHz": 0.56}, "Nb1": {"Vzz_1e21_V_per_m2": 2.11, "asymmetry": 0.45, "Vzz_axis": "along a", "isotope": "93Nb", "quadrupole_coupling_size_MHz": 16.3, "highest_NQR_line_MHz": 2.67}, "Nb2": {"Vzz_1e21_V_per_m2": -4.21, "asymmetry": 0.03, "Vzz_axis": "along c", "isotope": "93Nb", "quadrupole_coupling_size_MHz": 32.6, "highest_NQR_line_MHz": 5.43}, "Nb3": {"Vzz_1e21_V_per_m2": 2.32, "asymmetry": 0.57, "Vzz_axis": "along b", "isotope": "93Nb", "quadrupole_coupling_size_MHz": 18.0, "highest_NQR_line_MHz": 2.92}}}, "ground_state": {"method": "r²SCAN", "program": "dft", "energy_above_hull_meV_per_atom": 108, "magnetic_order": "antiferromagnetic"}, "notes_on_the_results": {"notes": ["By Löwdin's projections, Nb1's d orbitals hold 4.39 electrons, and dxy + dx²−y² − (dxz + dyz)/2 − dz² is −0.07, with z along the axis of Vzz; Nb2's d orbitals hold 4.47 electrons, and dxy + dx²−y² − (dxz + dyz)/2 − dz² is +0.04, with z along the axis of Vzz; Nb3's d orbitals hold 4.45 electrons, and dxy + dx²−y² − (dxz + dyz)/2 − dz² is +0.02, with z along the axis of Vzz. These counts move charge from anions to cations, so they compare only between sites with like neighbours, and to about 0.03 electron. A positive imbalance makes Vzz more positive, but uneven p orbitals, which aren't counted, often outweigh it.", "At Hf and Ti, a coarser mesh of k-points may change the gradient by up to a quarter, or by 0.04 × 10²¹ V/m² where it is small."]}, "run_times": {"this_property": ["r²SCAN single point with electric field gradients, 2 runs (10 atoms, spin-polarised): 2.0 min (1,080 k-points) and 4.7 min (2,240 k-points) on 16 vCPUs (AMD EPYC).", "r²SCAN single point (10 atoms, 540 k-points, spin-polarised): 70 s on 16 vCPUs (AMD EPYC).", "Together these used 2.1 vCPU-hours."]}}